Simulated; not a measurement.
{"formula": "AgScTiS4", "space_group": "Imma", "property": "elastic stiffness", "method": {"name": "r²SCAN, from the stresses under strains of about 2% with the atoms relaxed, at 0 K", "program": "dft", "known_error": "In our tests of r²SCAN on semiconductors and insulators without moments, the bulk modulus was typically 6% from the measured one (167 crystals), and the shear modulus 4%, mostly too high (57)."}, "notes": ["The constants are the independent ones, in Voigt's notation, with x along a and y in the plane of a and b.", "The first three moduli are a polycrystal's, as Hill's means of Reuss's and Voigt's bounds, and they give the sound speeds and the Debye temperature. The hydrostatic bulk modulus is a single crystal's, in the limit of zero pressure. The minimum conductivity is Cahill's estimate of what vibrations alone would carry in the same solid fully disordered, at high temperature, and isn't the crystal's.", "An elastically stable crystal can still have unstable vibrations.", "The remaining notes are on the crystal's structure and ground state.", "r²SCAN puts Cu's and Ag's filled d levels too high, so such a compound's gap is typically 0.6 to 1.1 eV too narrow, and can close."], "caution": "Some of these results are doubtful; see the notes after them.", "structure": {"cell": {"a": 7.278, "b": 7.552, "c": 10.517}, "sites": [["Ag", "4e", 0, 0.25, 0.6302], ["Sc", "4a", 0, 0, 0], ["Ti", "4c", 0.25, 0.25, 0.25], ["S", "8h", 0, 0.0295, 0.2458], ["S", "8i", 0.2368, 0.25, 0.0192]], "relaxed_in": "r²SCAN", "starting_structure": "a calculated one from the Alexandria database"}, "values": {"bulk_modulus_GPa": 79.0, "shear_modulus_GPa": 26.0, "young_modulus_GPa": 70.3, "poisson_ratio": 0.35, "elastically_stable": true, "elastic_constants_GPa": {"C11": 119, "C12": 50.6, "C13": 61.5, "C22": 121, "C23": 74.0, "C33": 101, "C44": 33.3, "C55": 36.7, "C66": 17.2}, "density_g_per_cm3": 3.78, "hydrostatic_bulk_modulus_GPa": 78.9, "bulk_modulus_bounds_GPa": [78.9, 79.1], "shear_modulus_bounds_GPa": [24.3, 27.7], "universal_anisotropy_index": 0.69, "bulk_over_shear_modulus": 3.04, "young_moduli_along_x_y_z_GPa": [80.7, 65.9, 45.9], "linear_compressibilities_along_x_y_z_per_TPa": [4.57, 3.65, 4.45], "longitudinal_sound_speed_km_per_s": 5.49, "transverse_sound_speed_km_per_s": 2.62, "mean_sound_speed_km_per_s": 2.95, "debye_temperature_K": 320, "minimum_lattice_thermal_conductivity_W_per_m_K": 0.79}, "ground_state": {"method": "r²SCAN", "program": "dft", "energy_above_hull_meV_per_atom": 0, "magnetic_order": "none"}, "notes_on_the_results": {"notes": ["A strain moves atoms by up to 0.07 Å, so a constant may depend on the strain's size. In one such metal, a shear constant was two fifths lower at a third of the strain, and in another it hardly changed."]}, "run_times": {"this_property": ["r²SCAN relaxation in a fixed cell for the elastic constants, 7 runs (14 atoms, 10×10×10 k-mesh): from 42 s (1 step) to 6.2 min (7 steps) on 16 vCPUs (AMD EPYC), summing to 25 min.", "r²SCAN single point for the elastic constants (14 atoms, 10×10×10 k-mesh): 32 s on 16 vCPUs (AMD EPYC).", "Together these used 6.9 vCPU-hours."]}}